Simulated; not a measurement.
{"formula": "Ca2Ag2Ga3", "space_group": "C2/m", "property": "electric field gradients and quadrupole couplings", "method": {"name": "r²SCAN", "program": "dft", "known_error": "In our tests on 74 crystals, 83 quadrupole couplings of various elements lay typically 10% from the measured ones, and within 25% four times in five, though small ones can be far off."}, "notes": ["The gradients are for atoms at rest. Vzz is the tensor's principal value of largest size. A coupling is the size of eQVzz/h, for the isotope's tabulated quadrupole moment Q (Stone, IAEA, INDC(NDS)-0833, 2021). A site's number counts its element's sites in the structure's order."], "caution": "Some of these results are doubtful; see the notes after them.", "values": {"sites": {"Ca": {"Vzz_1e21_V_per_m2": -0.8, "asymmetry": 0.46, "isotope": "43Ca", "quadrupole_coupling_size_MHz": 0.786, "highest_NQR_line_MHz": 0.165}, "Ag": {"Vzz_1e21_V_per_m2": 5.5, "asymmetry": 0.75}, "Ga1": {"Vzz_1e21_V_per_m2": -1.25, "asymmetry": 0.7, "Vzz_axis": "at 68° to its shortest bond (to Ga)", "isotope": "69Ga", "quadrupole_coupling_size_MHz": 5.17, "highest_NQR_line_MHz": 2.79}, "Ga2": {"Vzz_1e21_V_per_m2": 4.14, "asymmetry": 0.46, "Vzz_axis": "at 38° to its shortest bond (to Ga)", "isotope": "69Ga", "quadrupole_coupling_size_MHz": 17.1, "highest_NQR_line_MHz": 8.86}}}, "structure": {"cell": {"a": 10.584, "b": 4.519, "c": 6.8, "beta": 115.45}, "sites": [["Ca", "4i", 0.3435, 0, 0.2325], ["Ag", "4i", 0.3663, 0, 0.7636], ["Ga", "2a", 0, 0, 0], ["Ga", "4i", 0.0963, 0, 0.427]], "relaxed_in": "r²SCAN", "starting_structure": "a calculated one from the Alexandria database"}, "ground_state": {"method": "r²SCAN", "program": "dft", "energy_above_hull_meV_per_atom": 92, "magnetic_order": "none"}, "notes_on_the_results": {"notes": ["By Löwdin's projections, Ga1's p orbital along the axis of Vzz holds 0.99 electrons, and the two across it 0.87 each on average; Ga2's p orbital along the axis of Vzz holds 0.75 electrons, and the two across it 0.86 each on average. These counts move charge from anions to cations, so they compare only between sites with like neighbours, and to about 0.03 electron. In our tests an imbalance of under 0.2 electron followed the gradient poorly.", "At Ca and Ag, a coarser mesh of k-points may change the gradient by up to a quarter, or by 0.04 × 10²¹ V/m² where it is small."]}, "run_times": {"this_property": ["r²SCAN single point with electric field gradients, 2 runs (7 atoms): 14 s (1,470 k-points) and 44 s (2,800 k-points) on 16 vCPUs.", "r²SCAN single point (7 atoms, 672 k-points): 10 s on 16 vCPUs (Intel Xeon).", "Together these used 18 vCPU-minutes."]}}